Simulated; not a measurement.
{"subject": "Diffusion of Zr in place of Si, with one Si vacancy, along the Σ5 (310)[001] symmetric tilt boundary of NiSi2 (fluorite)", "series": ["Vacancies, alone or with a guest, diffusing along the Σ5 (310)[001] symmetric tilt boundary of NiSi2 (fluorite), in which the moving element changes", "Diffusion of Zr in place of Si, with one Si vacancy, along grain boundaries of NiSi2 (fluorite), in which the boundary changes"], "method": "Plane-wave PAW r²SCAN, at a cutoff of 480 eV, with no spin–orbit coupling, zero-point energy, tunnelling or entropy. The periodic cell has 168 sites and one defect, 10.1 Å from its images. Its size is fixed, as are the atoms at its second boundary, 12.3 Å away. The perfect crystal's cell has 96 sites, and meshes that are about as dense. A learned potential proposed the defect's forms and the hops between them, some of several atoms at once, within about 4.5 Å of the boundary. An optimiser of ours then relaxed on r²SCAN's forces the forms that might be lowest, and the forms and saddles of the lowest routes, aiming at 0.03 eV/Å, on 4 k-points and with a Gaussian smearing of 0.25 eV. Those runs had no spin. It passed by those of the host's hops that the potential, corrected by the case's DFT results, put about 0.3 eV or more under their route's top. For some lesser hop it found only a path that stays under the route's top, and no saddle. Hops in which atoms pass from site to site in a ring round the cell, or that take an antisite about half its width from the rest of the defect, were left out. Each relaxed hop was traced from end to end, in steps that move no atom by more than about 1 Å, so a short one may have no points but its ends and its top. No frequencies were calculated. Each energy is a single point on 28 k-points, with a search for lower electronic states, extrapolated from a smearing of 0.15 eV. There the program solves a few k-points and interpolates to the rest, and the search's trials take a coarser mesh. The other methods are such single points on r²SCAN's deciding structures, on 28 k-points, scaled to their own volume of NiSi2: PBEsol (360 eV, lengths × 1.0007) and RPBE (360 eV, lengths × 1.0174). Lengths, charges and moments are r²SCAN's. A route is a chain of hops that carries Zr on without end, at least partly along the named direction, and its migration barrier is its highest point over that defect's lowest form. A guest and its vacancy or extra atom travel together, within about half the cell's width, so routes on which they part are left out. Of the host's atoms only Si was sent from site to site, so forms and routes with antisites weren't sought, though any that turned up count. They could raise or lower the barrier. Each migration barrier counts from the lowest state in its own cell, so where the boundary binds the mover it can have a higher one than the crystal and still carry more.", "known_errors": "In random cases without a gap, a second search, twice as hard and on another potential, changed the easiest direction's value by 0.03 eV on average (2% of the mean value), and by over 0.1 eV in 4 of 32, and the other direction's by 0.02 eV on average (1% of the mean value), and by over 0.1 eV in 3 of 32. In tests, mostly of metals' grain boundaries, a new search in a cell of about twice the area changed the easiest direction's value by 0.15 eV on average (8% of the mean value), and by over 0.1 eV in 7 of 12, and the other direction's by 0.13 eV on average (6% of the mean value), and by over 0.1 eV in 3 of 11. One ordered boundary or interface at 0 K isn't a real one, which is more disordered and has many routes. ", "lab_check": "Too few measurements could be compared to pass or fail our migration barriers in conducting compounds. The mean error of r²SCAN was 1.56 eV for 3 loosely measured activation energies of guests in films of TiN (205% of their size, with all of ours too high). Such measurements disagree widely, and a film may have open gaps between its grains.", "clean_boundary": {"method": "r²SCAN", "crystal": "fluorite", "sigma": 5, "disorientation_deg": 36.87, "energy_J_m2": 0.841, "excess_volume_A": 0.36, "roomiest_hole_radius_A": 2.58, "roomiest_hole_radius_in_the_bulk_A": 2.33, "repeat_in_coincidence_cells": 1, "found_by": "A search of 4,698 trials on interatomic potentials, ranked by the learned PET-MAD, varied the grains' slide, the boundary's number of atoms and its repeat, at the crystal's composition. r²SCAN relaxed the lowest candidates, and this is the lowest of those that ended soundly, or the simplest that ties with it."}, "doubts": ["At the boundary a lone Si vacancy's lowest form has antisites in r²SCAN. Those weren't sought systematically beside the guest, so the pair may be only metastable, and its values don't compare with that vacancy's."], "in_the_perfect_crystal": [{"defect": "Zr in place of Si, with one Si vacancy", "searched": {"PET-MAD": {"starts": 109, "forms": 13, "paths": 40}, "r²SCAN": {"forms": 3, "paths": 1}}, "forms": [{"form": "A", "Zr": {"neighbours_A": {"Ni": [2.42, 2.42, 2.64, 2.64], "Si": [2.8, 2.8, 2.8, 2.8]}, "next_atom_beyond_those_A": 3.09, "Voronoi_volume_A3": 17.9, "from_the_nearest_Si_site_A": 0.5, "Bader_charge_e": 1.63}, "emptiest_Si_site_before_it_was_emptied": {"neighbours_A": {"Ni": [2.33, 2.33, 2.33, 2.33], "Si": [2.69, 2.69, 2.69, 2.69, 2.69, 2.69]}, "next_atom_beyond_those_A": 3.81, "Voronoi_volume_A3": 14.0}, "nearest_atom_to_that_site_now_A": 2.19, "Zr_to_that_A": 2.19, "over_the_lowest_form_eV": {"r²SCAN": 0.0}}, {"form": "B", "Zr": {"neighbours_A": {"Ni": [2.44, 2.47, 2.47, 2.5], "Si": [2.74, 2.74, 2.75, 2.76, 2.77, 2.77]}, "next_atom_beyond_those_A": 3.83, "Voronoi_volume_A3": 15.6, "from_the_nearest_Si_site_A": 0.03, "Bader_charge_e": 1.54}, "emptiest_Si_site_before_it_was_emptied": {"neighbours_A": {"Ni": [2.33, 2.33, 2.33, 2.33], "Si": [2.69, 2.69, 2.69, 2.69, 2.69, 2.69]}, "next_atom_beyond_those_A": 3.81, "Voronoi_volume_A3": 14.0}, "nearest_atom_to_that_site_now_A": 2.41, "Zr_to_that_A": 3.78, "over_the_lowest_form_eV": {"r²SCAN": 0.22}}], "main_hops": [{"hop": 1, "between_forms": ["A", "B"], "atoms_that_move_A": [["Si", 2.52]], "Si_at_the_top": {"neighbours_A": {"Ni": [2.12, 2.18]}, "next_atom_beyond_those_A": 2.74, "Voronoi_volume_A3": 17.8, "Bader_charge_e": 0.47}, "top_over_its_two_ends_eV": {"r²SCAN": [1.46, 1.24]}, "top_over_the_lowest_form_eV": {"r²SCAN": 1.46}}], "lowest_route_in_any_direction": {"hops_in_a_repeat": 8, "repeat_A": 3.8, "highest_hop": 1, "migration_barrier_eV": {"r²SCAN": 1.46, "PBEsol": 1.27, "RPBE": 1.2}}}], "at_the_boundary": [{"defect": "Zr in place of Si, with one Si vacancy", "searched": {"PET-MAD": {"starts": 662, "forms": 485, "paths": 653}, "r²SCAN": {"forms": 60, "paths": 46, "further_tops_looked_at": 35}}, "forms": [{"form": "A", "Zr": {"height_A": 0.98, "neighbours_A": {"Si": [2.64, 2.68, 2.79, 3.0, 3.04, 3.14], "Ni": [2.69, 2.82, 2.9, 3.02]}, "next_atom_beyond_those_A": 3.35, "Voronoi_volume_A3": 19.6, "from_the_nearest_Si_site_A": 0.98, "Bader_charge_e": 1.61}, "emptiest_Si_site_before_it_was_emptied": {"height_A": 0.09, "neighbours_A": {"Ni": [2.19], "Si": [2.37, 2.38, 2.41, 2.48]}, "next_atom_beyond_those_A": 3.05, "Voronoi_volume_A3": 16.1}, "nearest_atom_to_that_site_now_A": 1.46, "Zr_to_that_A": 1.46, "over_the_lowest_form_eV": {"r²SCAN": 0.0}}, {"form": "B", "Zr": {"height_A": 0.92, "neighbours_A": {"Si": [2.64, 2.67, 2.75, 3.01, 3.01, 3.14, 3.19, 3.42], "Ni": [2.7, 2.89, 2.94, 2.98, 3.37]}, "next_atom_beyond_those_A": 3.81, "Voronoi_volume_A3": 19.1, "from_the_nearest_Si_site_A": 1.05, "Bader_charge_e": 1.6}, "emptiest_Si_site_before_it_was_emptied": {"height_A": 0.09, "neighbours_A": {"Ni": [2.19], "Si": [2.37, 2.38, 2.41, 2.48]}, "next_atom_beyond_those_A": 3.05, "Voronoi_volume_A3": 16.1}, "nearest_atom_to_that_site_now_A": 1.41, "Zr_to_that_A": 1.41, "host_atoms_well_off_their_sites": 1, "over_the_lowest_form_eV": {"r²SCAN": 0.1}}, {"form": "C", "Zr": {"height_A": 0.87, "neighbours_A": {"Ni": [2.57, 2.81, 2.94, 2.98, 3.14, 3.18, 3.24], "Si": [2.62, 2.84, 2.87, 2.99, 3.22]}, "next_atom_beyond_those_A": 3.38, "Voronoi_volume_A3": 19.0, "from_the_nearest_Si_site_A": 1.12, "Bader_charge_e": 1.66}, "emptiest_Si_site_before_it_was_emptied": {"height_A": 2.14, "neighbours_A": {"Ni": [2.26, 2.27, 2.28], "Si": [2.37, 2.61, 2.66, 2.66, 2.72, 2.73]}, "next_atom_beyond_those_A": 3.46, "Voronoi_volume_A3": 14.0}, "nearest_atom_to_that_site_now_A": 1.28, "Zr_to_that_A": 1.28, "over_the_lowest_form_eV": {"r²SCAN": 0.13}}, {"form": "D", "Zr": {"height_A": 1.07, "neighbours_A": {"Ni": [2.57, 2.77, 2.79, 3.18, 3.36], "Si": [2.63, 2.75, 2.75, 2.76, 2.88, 2.92, 3.29]}, "next_atom_beyond_those_A": 3.8, "Voronoi_volume_A3": 18.4, "from_the_nearest_Si_site_A": 0.84, "Bader_charge_e": 1.59}, "emptiest_Si_site_before_it_was_emptied": {"height_A": 1.16, "neighbours_A": {"Ni": [2.29, 2.35, 2.35], "Si": [2.47, 2.52, 2.66, 2.71]}, "next_atom_beyond_those_A": 2.92, "Voronoi_volume_A3": 16.0}, "nearest_atom_to_that_site_now_A": 2.28, "Zr_to_that_A": 3.61, "host_atoms_well_off_their_sites": 1, "over_the_lowest_form_eV": {"r²SCAN": 0.74}}, {"form": "E", "Zr": {"height_A": 0.27, "neighbours_A": {"Si": [2.57, 2.63, 2.69, 2.74, 2.81, 2.92, 3.15], "Ni": [2.68, 2.79, 3.04, 3.09, 3.2]}, "next_atom_beyond_those_A": 3.28, "Voronoi_volume_A3": 17.7, "from_the_nearest_Si_site_A": 1.88, "Bader_charge_e": 1.54}, "emptiest_Si_site_before_it_was_emptied": {"height_A": 1.84, "neighbours_A": {"Ni": [2.33, 2.33, 2.34], "Si": [2.38, 2.61, 2.62, 2.69, 2.78]}, "next_atom_beyond_those_A": 3.02, "Voronoi_volume_A3": 15.1}, "nearest_atom_to_that_site_now_A": 2.34, "Zr_to_that_A": 2.81, "over_the_lowest_form_eV": {"r²SCAN": 0.98}}, {"form": "F", "Zr": {"height_A": 1.63, "neighbours_A": {"Ni": [2.44, 2.84, 2.95], "Si": [2.52, 2.75, 2.82, 2.86, 3.02, 3.02]}, "next_atom_beyond_those_A": 3.13, "Voronoi_volume_A3": 18.6, "from_the_nearest_Si_site_A": 1.18, "Bader_charge_e": 1.6}, "emptiest_Si_site_before_it_was_emptied": {"height_A": 2.14, "neighbours_A": {"Ni": [2.26, 2.27, 2.28], "Si": [2.37, 2.61, 2.66, 2.66, 2.72, 2.73]}, "next_atom_beyond_those_A": 3.46, "Voronoi_volume_A3": 14.0}, "nearest_atom_to_that_site_now_A": 1.64, "Zr_to_that_A": 1.64, "over_the_lowest_form_eV": {"r²SCAN": 1.24}}], "main_hops": [{"hop": 1, "between_forms": ["one that isn't listed", "one that isn't listed"], "atoms_that_move_A": [["Zr", 2.01]], "Zr_at_the_top": {"height_A": 0.74, "neighbours_A": {"Ni": [2.41, 2.81], "Si": [2.65, 2.83, 2.91, 2.96, 2.99, 3.12]}, "next_atom_beyond_those_A": 3.21, "Voronoi_volume_A3": 20.3, "Bader_charge_e": 1.62}, "top_over_the_lowest_form_eV": {"r²SCAN": 1.64}}, {"hop": 2, "between_forms": ["E", "D"], "atoms_that_move_A": [["Zr", 2.29], ["Ni", 1.15]], "Zr_at_the_top": {"height_A": 0.85, "neighbours_A": {"Si": [2.53, 2.59, 2.66, 2.68], "Ni": [2.69, 2.74, 2.77]}, "next_atom_beyond_those_A": 3.06, "Voronoi_volume_A3": 18.7, "Bader_charge_e": 1.55}, "top_over_its_two_ends_eV": {"r²SCAN": [0.68, 0.92]}, "top_over_the_lowest_form_eV": {"r²SCAN": 1.66}}, {"hop": 3, "between_forms": ["one that isn't listed", "one that isn't listed"], "atoms_that_move_A": [["Si", 2.23], ["Zr", 1.58], ["Ni", 1.06]], "Zr_at_the_top": {"height_A": 0.68, "neighbours_A": {"Si": [2.51, 2.6, 2.65, 2.66, 2.8, 2.88], "Ni": [2.81, 2.82, 2.98, 3.05, 3.06, 3.12]}, "next_atom_beyond_those_A": 3.53, "Voronoi_volume_A3": 17.4, "Bader_charge_e": 1.47}, "top_over_the_lowest_form_eV": {"r²SCAN": 1.82}}, {"hop": 4, "between_forms": ["C", "F"], "atoms_that_move_A": [["Si", 2.94], ["Zr", 1.65]], "Zr_at_the_top": {"height_A": 1.82, "neighbours_A": {"Si": [2.47, 2.76, 2.82, 2.83, 2.96], "Ni": [2.48, 2.56, 2.63, 3.02]}, "next_atom_beyond_those_A": 3.4, "Voronoi_volume_A3": 17.9, "Bader_charge_e": 1.56}, "top_over_its_two_ends_eV": {"r²SCAN": [1.77, 0.66]}, "top_over_the_lowest_form_eV": {"r²SCAN": 1.9}}], "lowest_route_along_[001]": {"hops_in_a_repeat": 16, "repeat_A": {"[001]": 5.39, "[1-30]": 0.0}, "highest_hop": 2, "migration_barrier_eV": {"r²SCAN": 1.66, "PBEsol": 1.61, "RPBE": 1.41}}, "lowest_route_along_[1-30]": {"hops_in_a_repeat": 20, "repeat_A": {"[001]": 0.0, "[1-30]": 8.52}, "highest_hop": 4, "migration_barrier_eV": {"r²SCAN": 1.9, "PBEsol": 1.9, "RPBE": 1.52}}}], "result": {"in the perfect crystal": {"migration_barrier_eV": {"r²SCAN": 1.46, "PBEsol": 1.27, "RPBE": 1.2}}, "along [001]": {"migration_barrier_eV": {"r²SCAN": 1.66, "PBEsol": 1.61, "RPBE": 1.41}}, "along [1-30]": {"migration_barrier_eV": {"r²SCAN": 1.9, "PBEsol": 1.9, "RPBE": 1.52}}, "easiest_top_over_the_lowest_state_in_the_perfect_crystal_eV": {"r²SCAN": 0.36, "PBEsol": 0.21, "RPBE": 0.19}, "easiest_direction_less_the_perfect_crystal_eV": {"r²SCAN": 0.2, "PBEsol": 0.34, "RPBE": 0.22}, "with_the_segregation_energy_counted": {"about": "That difference plus the segregation energy is the change in the activation energy of the flux that this defect carries, while it's dilute and in equilibrium with the perfect crystal. A strongly bound one soon fills its sites, and then gains less. Another defect may carry more.", "easiest_direction_less_the_perfect_crystal_eV": {"r²SCAN": -1.1, "PBEsol": -1.06, "RPBE": -1.01}, "agreement": "The methods agree on the sign. In r²SCAN, PBEsol and RPBE that flux has a lower activation energy along the boundary. They span 0.09 eV, or 8% of the largest."}, "log10_rates": {"about": "The common logarithm of (kT/h) exp(−E/kT), per second, with that migration barrier as E. The prefactor is assumed, and entropies and correlation are left out, so it may be off by a few powers of ten. It's for a defect that is already there.", "at_100_C": {"easiest direction": {"r²SCAN": -9.5, "PBEsol": -8.9, "RPBE": -6.2, "spread": 3.3}, "perfect crystal": {"r²SCAN": -6.8, "PBEsol": -4.3, "RPBE": -3.3, "spread": 3.5}}, "at_400_C": {"easiest direction": {"r²SCAN": 0.7, "PBEsol": 1.1, "RPBE": 2.6, "spread": 1.9}, "perfect crystal": {"r²SCAN": 2.2, "PBEsol": 3.6, "RPBE": 4.2, "spread": 2.0}}}}, "structures": {"of": "Zr in place of Si, with one Si vacancy, at the boundary, relaxed in r²SCAN", "cell_A": [[5.3861, 8.5162, 0.0], [-5.3861, 8.5162, 0.0], [0.0, 0.0, 24.5604]], "boundary_at_z_A": 12.28, "symbols": "Ni Ni Ni Ni Ni Ni Ni Ni Ni Ni Si Si Si Si Si Si Si Si Si Si Si Si Si Si Si Si Ni Ni Ni Ni Ni Ni Ni Ni Ni Ni Ni Ni Ni Ni Ni Ni Ni Ni Ni Ni Ni Ni Ni Ni Ni Ni Ni Ni Ni Ni Ni Ni Ni Ni Ni Ni Ni Ni Ni Ni Ni Ni Ni Ni Ni Ni Si Si Si Si Si Si Si Si Si Si Si Si Si Si Si Si Si Si Si Si Si Si Si Si Si Si Si Si Si Si Si Si Si Si Si Si Si Si Si Si Si Si Si Si Si Si Si Si Si Si Si Si Si Si Si Si Si Si Si Si Si Si Si Si Si Si Si Si Si Si Si Si Si Si Si Si Si Si Si Si Si Si Si Si Si Si Si Si Si Si Si Si Si Si Zr", "lowest_form_A": [[2.83, 5.17, 0.98], [0.07, 2.16, 1.95], [5.24, 6.17, 22.59], [2.83, 0.36, 23.68], [1.24, 7.05, 24.38], [2.83, 13.69, 0.98], [0.07, 10.68, 1.95], [5.24, 14.68, 22.59], [2.83, 8.87, 23.68], [1.24, 15.56, 24.38], [1.49, 0.48, 1.1], [3.96, 0.62, 1.16], [1.39, 1.93, 22.72], [4.0, 2.03, 22.74], [3.91, 4.52, 23.6], [1.41, 4.79, 23.68], [4.14, 7.03, 24.36], [0.13, 2.95, 24.47], [1.49, 9.0, 1.1], [3.96, 9.14, 1.16], [1.39, 10.44, 22.72], [4.0, 10.54, 22.74], [3.91, 13.04, 23.6], [1.41, 13.3, 23.68], [4.14, 15.54, 24.36], [0.13, 11.46, 24.47], [2.79, 8.3, 3.02], [0.1, 5.71, 3.66], [2.8, 3.2, 4.5], [0.12, 0.6, 5.45], [2.8, 6.54, 6.29], [0.13, 3.99, 7.0], [2.85, 1.42, 7.91], [0.1, 7.36, 8.78], [2.8, 4.77, 9.6], [0.16, 2.31, 10.31], [2.49, 8.23, 11.48], [4.13, 1.52, 12.1], [2.58, 3.38, 13.24], [5.26, 6.4, 14.2], [2.57, 0.21, 15.26], [5.27, 2.82, 15.93], [2.61, 5.33, 16.75], [5.27, 7.92, 17.71], [2.61, 1.97, 18.52], [5.29, 4.51, 19.27], [2.57, 7.09, 20.19], [5.34, 1.14, 21.04], [2.61, 3.7, 21.83], [2.79, 16.82, 3.02], [0.1, 14.22, 3.66], [2.79, 11.71, 4.51], [0.13, 9.13, 5.43], [2.8, 15.07, 6.26], [0.12, 12.54, 7.01], [2.83, 9.93, 7.94], [0.12, 15.89, 8.82], [2.85, 13.3, 9.54], [0.17, 10.85, 10.29], [2.66, 16.68, 11.37], [4.17, 9.98, 12.12], [2.49, 11.92, 13.21], [5.3, 14.87, 14.23], [2.57, 8.75, 15.28], [5.28, 11.33, 15.9], [2.57, 13.84, 16.75], [5.26, 16.42, 17.69], [2.61, 10.49, 18.53], [5.29, 13.02, 19.25], [2.57, 15.61, 20.19], [5.34, 9.65, 21.05], [2.61, 12.22, 21.84], [1.44, 6.65, 2.03], [4.1, 6.65, 2.14], [4.11, 3.99, 2.64], [1.48, 3.99, 2.64], [1.42, 1.5, 3.7], [4.16, 1.49, 3.72], [1.44, 7.4, 4.6], [4.16, 7.42, 4.64], [1.47, 4.87, 5.33], [4.14, 4.87, 5.36], [4.15, 2.32, 6.2], [1.49, 2.3, 6.21], [4.17, 8.23, 7.16], [1.46, 8.25, 7.12], [4.16, 5.7, 8.02], [1.46, 5.66, 7.95], [1.48, 3.13, 8.7], [4.16, 3.16, 8.72], [1.47, 0.58, 9.58], [4.13, 0.6, 9.77], [1.52, 6.49, 10.47], [1.46, 3.98, 11.3], [4.07, 3.74, 11.39], [1.35, 1.49, 12.05], [3.85, 8.08, 13.43], [1.33, 7.98, 13.45], [3.93, 1.89, 14.31], [1.28, 1.88, 14.38], [1.29, 4.54, 14.89], [3.93, 4.56, 14.85], [3.96, 7.05, 15.95], [1.23, 7.03, 15.98], [3.95, 1.11, 16.84], [1.23, 1.09, 16.88], [3.94, 3.66, 17.59], [1.26, 3.66, 17.57], [1.26, 6.21, 18.47], [3.92, 6.21, 18.48], [1.25, 0.26, 19.38], [3.95, 0.26, 19.38], [1.26, 2.84, 20.18], [3.97, 2.83, 20.18], [3.94, 5.37, 20.97], [1.24, 5.36, 20.98], [3.96, 7.94, 21.87], [1.3, 7.91, 22.08], [1.44, 15.16, 2.04], [4.1, 15.17, 2.14], [4.1, 12.5, 2.64], [1.48, 12.5, 2.65], [1.43, 10.01, 3.69], [4.16, 10.0, 3.73], [1.43, 15.92, 4.59], [4.17, 15.95, 4.63], [1.46, 13.38, 5.33], [4.15, 13.38, 5.33], [4.14, 10.81, 6.22], [1.48, 10.82, 6.23], [4.17, 16.76, 7.12], [1.46, 16.76, 7.13], [4.18, 14.17, 7.9], [1.45, 14.2, 7.92], [1.48, 11.66, 8.71], [4.18, 11.63, 8.72], [1.45, 9.08, 9.61], [4.1, 9.01, 9.85], [4.06, 15.09, 10.43], [1.54, 14.98, 10.41], [1.28, 12.7, 11.34], [3.96, 12.24, 11.38], [1.26, 10.1, 12.08], [5.29, 14.08, 12.18], [3.9, 16.57, 13.37], [1.43, 16.34, 13.35], [3.91, 10.45, 14.29], [1.27, 10.43, 14.42], [1.23, 13.09, 14.84], [3.88, 13.06, 14.9], [3.94, 15.54, 15.95], [1.2, 15.54, 15.96], [3.96, 9.64, 16.85], [1.22, 9.62, 16.9], [3.93, 12.18, 17.57], [1.25, 12.17, 17.6], [1.26, 14.73, 18.47], [3.91, 14.72, 18.47], [1.25, 8.78, 19.37], [3.95, 8.78, 19.39], [1.26, 11.36, 20.19], [3.98, 11.35, 20.18], [3.94, 13.89, 20.96], [1.24, 13.88, 20.99], [3.96, 16.46, 21.87], [1.3, 16.43, 22.08], [4.4, 6.36, 11.3]], "top_of_the_easiest_route_A": [[2.83, 5.17, 0.98], [0.07, 2.16, 1.95], [5.24, 6.17, 22.59], [2.83, 0.36, 23.68], [1.24, 7.05, 24.38], [2.83, 13.69, 0.98], [0.07, 10.68, 1.95], [5.24, 14.68, 22.59], [2.83, 8.87, 23.68], [1.24, 15.56, 24.38], [1.49, 0.48, 1.1], [3.96, 0.62, 1.16], [1.39, 1.93, 22.72], [4.0, 2.03, 22.74], [3.91, 4.52, 23.6], [1.41, 4.79, 23.68], [4.14, 7.03, 24.36], [0.13, 2.95, 24.47], [1.49, 9.0, 1.1], [3.96, 9.14, 1.16], [1.39, 10.44, 22.72], [4.0, 10.54, 22.74], [3.91, 13.04, 23.6], [1.41, 13.3, 23.68], [4.14, 15.54, 24.36], [0.13, 11.46, 24.47], [2.81, 8.3, 3.02], [0.13, 5.69, 3.65], [2.83, 3.19, 4.46], [0.16, 0.59, 5.42], [2.84, 6.51, 6.25], [0.22, 3.96, 7.01], [2.9, 1.45, 7.88], [0.19, 7.35, 8.76], [2.87, 4.79, 9.63], [0.2, 2.21, 10.37], [2.52, 8.32, 11.52], [4.07, 1.55, 12.06], [2.59, 3.34, 13.29], [5.1, 6.24, 14.3], [2.56, 0.24, 15.26], [5.22, 2.78, 16.01], [2.53, 5.32, 16.8], [5.23, 7.92, 17.7], [2.56, 1.97, 18.54], [5.26, 4.52, 19.28], [2.56, 7.09, 20.2], [5.32, 1.13, 21.05], [2.6, 3.71, 21.84], [2.81, 16.81, 3.01], [0.13, 14.22, 3.65], [2.84, 11.71, 4.5], [0.15, 9.11, 5.42], [2.87, 15.06, 6.24], [0.14, 12.51, 6.96], [2.86, 9.9, 7.86], [0.19, 15.88, 8.72], [2.93, 13.25, 9.4], [0.2, 10.86, 10.27], [2.81, 16.61, 11.22], [4.85, 9.77, 12.59], [2.3, 12.12, 13.45], [5.27, 14.84, 14.22], [2.5, 8.78, 15.33], [5.21, 11.36, 15.96], [2.54, 13.87, 16.81], [5.22, 16.41, 17.72], [2.58, 10.49, 18.57], [5.25, 13.02, 19.3], [2.54, 15.62, 20.21], [5.32, 9.64, 21.06], [2.59, 12.23, 21.85], [1.46, 6.65, 2.03], [4.12, 6.64, 2.14], [4.12, 3.99, 2.62], [1.5, 3.98, 2.62], [1.45, 1.49, 3.67], [4.18, 1.47, 3.71], [1.46, 7.38, 4.59], [4.2, 7.42, 4.62], [1.51, 4.84, 5.31], [4.17, 4.85, 5.32], [4.18, 2.31, 6.16], [1.55, 2.28, 6.18], [4.21, 8.2, 7.1], [1.51, 8.22, 7.07], [4.21, 5.68, 7.99], [1.55, 5.65, 7.95], [1.52, 3.11, 8.76], [4.21, 3.18, 8.72], [1.55, 0.52, 9.54], [4.2, 0.58, 9.7], [1.61, 6.51, 10.5], [1.59, 3.93, 11.31], [4.16, 3.87, 11.46], [1.66, 1.4, 11.98], [5.98, 5.09, 12.56], [3.78, 8.02, 13.6], [1.3, 7.94, 13.47], [3.91, 1.84, 14.32], [1.08, 1.83, 14.29], [1.23, 4.46, 14.9], [3.81, 4.46, 14.98], [3.88, 7.05, 16.0], [1.16, 7.02, 16.0], [3.89, 1.08, 16.87], [1.18, 1.11, 16.84], [3.87, 3.66, 17.63], [1.2, 3.65, 17.62], [1.21, 6.21, 18.5], [3.88, 6.21, 18.49], [1.22, 0.26, 19.37], [3.91, 0.27, 19.39], [1.23, 2.85, 20.2], [3.95, 2.83, 20.19], [3.92, 5.38, 20.98], [1.23, 5.36, 21.0], [3.96, 7.94, 21.88], [1.29, 7.92, 22.08], [1.46, 15.16, 2.03], [4.12, 15.16, 2.14], [4.12, 12.5, 2.63], [1.5, 12.5, 2.64], [1.45, 10.01, 3.67], [4.18, 9.99, 3.72], [1.47, 15.9, 4.58], [4.2, 15.94, 4.6], [1.5, 13.38, 5.31], [4.21, 13.35, 5.34], [4.19, 10.81, 6.2], [1.51, 10.8, 6.18], [4.22, 16.76, 7.12], [1.52, 16.76, 7.09], [4.28, 14.17, 7.87], [1.49, 14.17, 7.86], [1.51, 11.63, 8.62], [4.27, 11.56, 8.71], [1.48, 9.07, 9.6], [4.08, 9.07, 9.66], [4.19, 14.99, 10.39], [1.7, 14.77, 10.43], [1.88, 12.21, 11.15], [4.15, 11.84, 11.86], [0.98, 9.96, 12.14], [5.29, 13.93, 12.19], [3.74, 16.52, 13.33], [3.78, 10.56, 14.35], [1.18, 10.42, 14.44], [1.1, 13.1, 15.12], [3.84, 13.1, 14.98], [3.89, 15.56, 15.94], [1.16, 15.59, 15.89], [3.92, 9.65, 16.88], [1.17, 9.62, 16.95], [3.89, 12.2, 17.64], [1.23, 12.17, 17.64], [1.22, 14.76, 18.48], [3.88, 14.72, 18.51], [1.22, 8.77, 19.39], [3.93, 8.78, 19.4], [1.23, 11.37, 20.21], [3.96, 11.34, 20.21], [3.91, 13.9, 20.98], [1.23, 13.88, 20.99], [3.95, 16.46, 21.88], [1.29, 16.43, 22.09], [5.0, 7.29, 11.43]]}, "run_times": ["search for forms and paths on the learned potential PET-MAD, 2 runs (167 atoms): 46 to 12,686 s each on 16 vCPUs (AMD EPYC, AMD EPYC 9755).", "r²SCAN relaxations of forms, paths and saddles in the DFT code, 26 runs (167 atoms): 25 to 223 s each on one H100.", "force constants on the learned potential PET-MAD, from which DFT's optimiser starts, 22 runs (167 atoms): 70 to 660 s each on 8 vCPUs (AMD EPYC, AMD EPYC 9755, Intel Xeon).", "search for forms and paths on the learned potential PET-MAD, 16 runs (95 to 167 atoms): 2 to 520 s each on 8 vCPUs (AMD EPYC, AMD EPYC 9755, Intel Xeon).", "r²SCAN relaxations of forms, paths and saddles in the DFT code, 5 runs (95 to 167 atoms): 219 to 1,532 s each on 8 vCPUs (AMD EPYC 9755).", "r²SCAN single point, with a search for lower electronic states, in the DFT code, 10 runs (167 atoms): 34 to 48 s each on one H100.", "PBEsol stresses of the perfect crystal, for its lattice, in the DFT code (3 atoms): 6 s on 16 vCPUs (AMD EPYC).", "PBEsol single point, with a search for lower electronic states, in the DFT code, 4 runs (167 atoms): 20 to 23 s each on one H100.", "RPBE stresses of the perfect crystal, for its lattice, in the DFT code (3 atoms): 6 s on 16 vCPUs (AMD EPYC).", "RPBE single point, with a search for lower electronic states, in the DFT code, 4 runs (167 atoms): 21 to 28 s each on one H100.", "r²SCAN single point, with a search for lower electronic states, in the DFT code (168 atoms): 42 s on one H200.", "PBEsol single point, with a search for lower electronic states, in the DFT code (168 atoms): 24 s on one H200.", "RPBE single point, with a search for lower electronic states, in the DFT code (168 atoms): 18 s on one H200.", "r²SCAN single point, with a search for lower electronic states, in the DFT code, 4 runs (95 to 96 atoms): 488 to 675 s each on 8 vCPUs (AMD EPYC, AMD EPYC 9755).", "PBEsol single point, with a search for lower electronic states, in the DFT code, 3 runs (95 to 96 atoms): 203 to 367 s each on 8 vCPUs (AMD EPYC, AMD EPYC 9755).", "RPBE single point, with a search for lower electronic states, in the DFT code, 3 runs (95 to 96 atoms): 197 to 272 s each on 8 vCPUs (AMD EPYC, AMD EPYC 9755)."]}